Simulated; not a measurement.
{"formula": "CaNb4O11", "space_group": "P6_322", "property": "vacancy", "of": {"defect": "O vacancy", "site": ["O", "4f", "1/3", "2/3", 0.0345], "charge": 0}, "method": {"name": "r²SCAN supercell, relaxed in a fixed cell", "program": "dft", "known_error": "In 25 pure metals the vacancy's energy was 0.3 eV from the measured one on average and up to 1.1 eV off, and O's in twelve oxides 0.8 eV and up to 1.9; no alloy or metallic compound was checked, and of magnetic compounds only two oxides, whose O vacancies were 0.3 and 0.9 eV too high."}, "notes": ["It is in a supercell of 96 atoms that repeats every 10.8 Å.", "In the compound the chemical potential of O is at most its element's, and wherever it is lower, the vacancy costs less by as much.", "Only the neutral defect was calculated, though in a crystal with a gap a charged one may cost less.", "An element's sites are numbered in the order in which the structure lists them.", "The remaining notes are on the crystal's structure and ground state.", "In a wide-gap oxide of Ti, V, Nb, Ta, Mo or W, the gap in r²SCAN is typically 0 to 15% below the measured edge of absorption, by our tests."], "values": {"formation_energy_with_its_atom_put_in_its_element_eV": 4.23, "the_same_with_no_atom_moved_eV": 5.2, "element_as": "O₂ molecules", "change_of_net_moment_muB": 0.0}, "structure": {"cell": {"a": 6.235, "c": 12.281}, "sites": [["Ca", "2c", "1/3", "2/3", 0.25], ["Nb", "2d", "1/3", "2/3", 0.75], ["Nb", "6g", 0.6426, 0, 0], ["O", "4f", "1/3", "2/3", 0.0345], ["O", "6g", 0.2436, 0, 0], ["O", "12i", 0.0546, 0.4368, 0.6553]], "relaxed_in": "r²SCAN", "starting_structure": "a guess, made by putting other elements into another crystal's structure, and relaxing or resizing it with learned potentials"}, "ground_state": {"method": "r²SCAN", "program": "dft", "energy_above_hull_meV_per_atom": 2, "magnetic_order": "none"}, "notes_on_the_results": {"notes": ["Of the sites that DFT relaxed, the cheapest is O1.", "Relaxing moves the nearest atoms: 3 Nb by 0.05 Å inwards; 3 O by 0.24 Å inwards.", "The crystal's gap in r²SCAN is 3.24 eV, and the vacancy leaves 2.0 electrons in it, about 2.1 eV above the valence band.", "A learned potential (PET-OMat) gave DFT its first guesses, and found no other low minimum by pushing the atoms around this vacancy. Also relaxed: O2, 0.76 eV higher (its largest move is O's 0.19 Å and its highest filled level lies about 2.7 eV above the valence band); O3, 1.45 eV higher (its largest move is O's 0.33 Å and its highest filled level lies about 3.1 eV above the valence band)."]}, "run_times": {"this_property": ["The learned potential PET-OMat, relaxations of a supercell with a vacancy (95 atoms, 3 defect positions): 2.1 min on 16 vCPUs (AMD EPYC).", "r²SCAN relaxation in a fixed cell, 8 runs (2×2×2 k-mesh): from 19 s (96 atoms, 8 steps) to 4.9 min (95 atoms, spin-polarised, 7 steps) on 16 vCPUs, summing to 19 min.", "r²SCAN single point, 18 runs (95 atoms): from 19 s to 3.9 min (both of those: 2×2×2 k-mesh, spin-polarised) on 16 vCPUs, summing to 17 min.", "r²SCAN single point, 2 runs (32 atoms): 18 s (24 k-points) and 58 s (81 k-points) on 4 vCPUs (Intel Xeon).", "Together these used 10 vCPU-hours.", "Its runs, timed or not, include those on the perfect crystal, but not any shared ones behind its element's energy."]}}